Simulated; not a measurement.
{"fragment": "SiCl2CH3", "formula": "SiCH3Cl2", "face": "Mo(110)", "about": "Part of a network of reactions for the thermal atomic layer deposition of Mo on itself. The slab was cut from the crystal at rev-vdW-DF2's lattice (a = 3.149 Å), and is 6.7 Å thick, with its lowest 50% of atoms held. In rev-vdW-DF2's tests of this slab with Cl, CO and an adatom, a finer k-mesh than the energies' moved an energy of adsorption by up to 0.03 eV (1.5%), a wider cell (where the site was the same) by 0.02 eV (0.8%), and more held layers by 0.02 eV (0.9%), where the percentages are of those energies' mean size. ", "method": "Plane-wave PAW DFT. rev-vdW-DF2 made the structures and vibrations, from starts that learned potentials proposed, and r²SCAN+rVV10, optB88-vdW and RPBE are single points on those structures. optB88-vdW is close kin to rev-vdW-DF2, so their agreement shows little, and RPBE has no dispersion, so it binds large fragments too weakly. A star marks what is adsorbed. Each fragment is alone in its cell on a clean face, where a film that grows is crowded and rough. Energies are electronic, with no zero-point energy unless they say so. The slab is Mo64, with its lowest 32 atoms held, in a cell of 1.12 nm² by 25 Å, with a dipole correction. Its k-mesh is 2×2 shifted for structures and 3×3 for energies, which are extrapolated from a Gaussian smearing of 0.2 eV. Each energy had a search for lower electronic states. rev-vdW-DF2's also tested for a magnet, and the other methods have spin only where it found one. Free molecules and solids were relaxed in rev-vdW-DF2 too, in cells and meshes of their own, and each method has one cutoff for them and the slab. Atoms count as bonded within 1.22 times the sum of their covalent radii plus 0.1 Å, and hollows of different stacking aren't told apart. Wavenumbers are with the slab held still, so by the reduced mass the stretch of a bond to one of its atoms is too low, by up to about half where that atom is much the lighter.", "search": "The learned potential PET-MAD relaxed 112 starts, which were made by docking it at random sites. It then tried 64 changes to the lowest. Another learned potential relaxed 144 more starts. DFT relaxed 5 of the proposed structures.", "known_errors": ["Against 9 binding energies of H, O and small molecules on Ru, Rh and Ir, derived from measurements, the mean absolute error was 0.33 eV (29% of the mean size) in rev-vdW-DF2, 0.49 (43%) in r²SCAN+rVV10, 0.33 (29%) in optB88-vdW and 0.29 (25%) in RPBE. In rev-vdW-DF2, all of them were too strong. RPBE's error is mostly that of NH₃ and two alkanes, which it binds too weakly or not at all. In rev-vdW-DF2, 7 differences between them of over 0.2 eV (0.61 on average) were 25% off, and 100% had the right sign. So rev-vdW-DF2 missed our pass mark (0.2 eV and 25%, with differences under 50% off and 85% right in sign). Trends between faces are barely tested. No measured case had a halogen, a precursor or a large ligand, or was on Mo or a compound.", "A random 75 early fragments were searched again, about three times as hard and from another seed. In rev-vdW-DF2 that found a state over 0.1 eV lower (3% of a mean formation energy) in 6 of them, by at most 0.8 eV. The larger ones among them had had about 50 to 65 starts on PET-MAD, where later ones have 112."], "first_starts_that_became_something_else_on_PET-MAD": {"SiCH3* + 2 Cl*": 90, "SiClCH3* + Cl*": 8}, "formation_energy_eV": {"reaction": "CH4(g) + SiH4(g) + 2 HCl(g) → SiCl2CH3* + 3.5 H2(g)", "rev-vdW-DF2": -3.48, "r²SCAN+rVV10": -3.69, "optB88-vdW": -3.5, "RPBE": -2.16, "range": "1.53 eV, 48% of their mean size (0.21 eV without RPBE)", "signs": "agree"}, "in_rev-vdW-DF2": {"bonded": "Si to 3 Mo; Cl to 1 Mo (×2)", "bonds_to_the_slab_Å": {"Si5–Mo(s)": [2.47, 2.95, 2.95], "Cl6–Mo(s)": [2.58], "Cl7–Mo(s)": [2.58]}, "own_bonds_Å": {"C1–H2": 1.1, "C1–H3": 1.1, "C1–H4": 1.1, "C1–Si5": 1.88, "Si5–Cl6": 2.25, "Si5–Cl7": 2.25}, "bader_charge_e": -0.55, "bader_charges_e": {"C1": -0.7, "H2": 0.03, "H3": 0.03, "H4": 0.03, "Si5": 1.46, "Cl6": -0.7, "Cl7": -0.7}, "work_function_eV": {"clean": 4.84, "with_it": 4.46}, "d_band_centre_of_the_bonded_atoms_when_clean_eV": -0.21, "largest_move_of_a_slab_atom_Å": 0.09, "wavenumbers_cm-1": "36 44 60 120 151 154 165 184 200 265 309 324 671 757 764 1217 1390 1394 2941 3028 3036", "poses_and_their_eV_above_it_on_the_structures_mesh": [["Si to 3 Mo; Cl to 1 Mo (×2)", 0.0], ["Cl to 2 Mo (×2)", 1.59], ["Cl to 2 Mo (×2)", 1.77]], "structure_Å": "C1 0.00 0.00 3.91; H2 0.00 1.10 3.97; H3 -1.04 -0.36 3.96; H4 0.57 -0.41 4.75; Si5 0.72 -0.52 2.26; Cl6 0.99 -2.72 2.64; Cl7 2.89 -0.05 2.63; Mo(s) 0.74 -2.51 0.08; Mo(s) -0.14 0.09 0.03; Mo(s) 2.61 0.13 0.08"}, "doubts": ["Some of these results are doubtful; see the notes after them."], "notes_on_the_results": {"doubts": ["In DFT 1 of its 5 starts didn't stay whole, and the lowest of those became SiCH3* + 2 Cl*, so this minimum may be a high and short-lived one, whose energy is no guide to how strongly the face binds it."]}, "run_times": ["a search for a fragment's poses with the learned potential PET-MAD (71 atoms): 512 s on 16 vCPUs (Intel Xeon).", "relaxations with a learned potential, and not DFT (71 atoms): 15 s on one shared H100.", "rev-vdW-DF2 relaxation of a slab, 6 runs (64 to 71 atoms): 29 to 1,300 s each on 16 vCPUs (AMD EPYC, Intel Xeon).", "rev-vdW-DF2 single point on a slab, with a search for lower electronic states, 3 runs (64 to 71 atoms): 20 to 281 s each on 16 vCPUs (AMD EPYC).", "r²SCAN+rVV10 single point on a slab, with a search for lower electronic states, 2 runs (64 to 71 atoms): 166 to 489 s each on 16 vCPUs (AMD EPYC, Intel Xeon).", "optB88-vdW single point on a slab, with a search for lower electronic states, 2 runs (64 to 71 atoms): 41 to 56 s each on 16 vCPUs (AMD EPYC).", "RPBE single point on a slab, with a search for lower electronic states, 2 runs (64 to 71 atoms): 45 to 49 s each on 16 vCPUs (AMD EPYC).", "rev-vdW-DF2 force constants of an adsorbate by finite differences in the DFT code, 2 runs (71 atoms): 551 to 606 s each on 16 vCPUs (Intel Xeon)."]}